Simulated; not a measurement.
{"formula": "Li2CoGeS4", "space_group": "Pc", "property": "surface energy and band edges", "of": {"face": "(0 1 1)", "terminations": ["LiS, with LiS at 0.39 Å and Li at 1.17 Å beneath it as cut", "Li, with S at 0.11 Å beneath it as cut"]}, "method": {"name": "r²SCAN on a slab", "program": "dft"}, "notes": ["The cut breaks 6.3 Li–S (2.41 to 2.49 Å) and 3.2 Co–S (2.28 to 2.29 Å) bonds per nm², for the two new faces together.", "The slab's two sides differ, so its energy and stress are their means, and any pair of numbers is in the order of the terminations.", "The slab is bare and stoichiometric. A learned potential (PET-OMat) chose its cut.", "The remaining notes are on the crystal's structure and ground state.", "r²SCAN can choose the wrong magnetic order, or give one to a crystal that really has none."], "caution": "Some of these results are doubtful; see the notes after them.", "values": {"mean_surface_energy_J_per_m2": null, "ionisation_energy_eV": null, "electron_affinity_eV": null}, "structure": {"cell": {"a": 6.215, "b": 6.517, "c": 9.993, "beta": 128.37}, "sites": [["Li", "2a", 0, 0.1587, 0], ["Li", "2a", 0.2518, 0.331, 0.7559], ["Co", "2a", 0.7422, 0.3227, 0.2477], ["Ge", "2a", 0.494, 0.1767, 0.5021], ["S", "2a", 0.1271, 0.1913, 0.4937], ["S", "2a", 0.3919, 0.3198, 0.2673], ["S", "2a", 0.6178, 0.1478, 0.0121], ["S", "2a", 0.8394, 0.3428, 0.7341]], "relaxed_in": "r²SCAN", "starting_structure": "a calculated one from the Materials Cloud three-dimensional crystals database, as copied in the data set Massive Atomic Diversity", "slab": {"atoms": 128, "thickness_A": 20.0, "surface_cell": {"a": 11.93, "b": 11.94, "gamma": 62.8}}}, "ground_state": {"method": "r²SCAN", "program": "dft", "energy_above_hull_meV_per_atom": 0, "magnetic_order": "antiferromagnetic"}, "notes_on_the_results": {"notes": ["As cut, the slab has an electric field inside, from a polar cut or from charge that passes between its sides, and it wasn't relaxed. Another termination of this face needn't have one. Such a field tilts a slab's levels, and makes its energy depend on its thickness. So its figures are unreliable, and none is given as a value.", "The remaining notes are on the crystal's structure and ground state.", "Without a U, the gap in r²SCAN of a compound with moments on an open d shell can be several times too narrow."], "on_the_method": {"known_error": "None applies, since it gives no value."}}, "run_times": {"this_property": ["The learned potential PET-OMat, first guess at the structure, which DFT may not use (32 atoms): 9 s on 4 vCPUs (AMD EPYC).", "The learned potential PET-OMat, screening and relaxations of candidate slabs, 4 runs: from 78 s (at most 96 atoms, 1 face) to 7.3 min (at most 200 atoms, 8 faces) on 16 vCPUs (AMD EPYC), summing to 14 min.", "r²SCAN single point, 24 runs (spin-polarised): from 13 s (32 atoms, 24 k-points) to 43 min (96 atoms, 45 k-points, cell with vacuum) on 16 vCPUs, summing to 3.0 h.", "r²SCAN relaxation in a fixed cell, 10 runs (spin-polarised, cell with vacuum): from 65 s (64 atoms, 4 k-points, 5 steps) to 20 min (96 atoms, 18 k-points, 5 steps) on 16 vCPUs, summing to 70 min.", "r²SCAN single point with band energies, 4 runs (spin-polarised): from 14 s (32 atoms, 12 k-points, bands at 1 k-point) to 27 min (96 atoms, 45 k-points, bands at 17 k-points, cell with vacuum) on 16 vCPUs, summing to 42 min.", "HSE06 single point with band energies (32 atoms, 12 k-points, bands at 4 k-points, spin-polarised): 84 s on 16 vCPUs (Intel Xeon).", "HSE06 single point, 2 runs (4 k-points, spin-polarised, cell with vacuum): 12 min (64 atoms) and 23 min (96 atoms) on 16 vCPUs (Intel Xeon).", "HSE06 single point, 2 runs (64 atoms, 8 k-points, spin-polarised, cell with vacuum): 18 to 22 min each on 32 vCPUs (Intel Xeon).", "Together these used 113 vCPU-hours.", "These runs were for 5 cuts of its faces together."]}}